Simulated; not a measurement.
{"material": "amorphous SiO₂/largely crystalline HfO₂ with an oxide layer of 75% Sm and 25% Rb", "family": "dipole layers between amorphous silica and largely crystalline hafnia", "design": {"dopant": "Rb", "codopant": "Sm", "share": 75}, "added_cations_1e14_per_cm2": {"Rb": 1.81, "Sm": 5.44}, "method": "Learned potentials made this structure. NEP89 quenched the two films, and PET-MAD relaxed them, and then, with every mass set to 25 u, melted the middle of the stack at 5000 K, held it at 3200 K for 4.5 ps, cooled it to 1400 K in 9 ps and then to 100 K, and relaxed it. r²SCAN in our DFT code at 500 eV (PAW, Γ point, dipole correction) then relaxed it for up to 12 steps, towards 0.12 eV/Å. Atoms tagged 0 stayed where the potentials put them, and those tagged 2 moved as one body. The undoped stacks' and crystalline oxides' values were calculated beforehand in our DFT code, with the same PAW files. A threshold shift is the vacuum step of a blank, which is the same stack with a layer of HfO₂, less this stack's. The learned potential is poor for open 4f shells, so it melted Y in place of Sm, and only the DFT relaxation tells the two apart. There Sm is trivalent, with its 4f electrons held in the core, so their levels are left out of the gap.", "check_against_measurements": "This method missed its check: for six elements, differences between mean shifts were 0.32 V off, where 0.25 was allowed and predicting no change gives 0.44. That supports a large change's direction, and not its size. The other quantities are unchecked. No measured shift was compared for Rb. No measured shift was compared for Sm.", "limits": "There is no silicon channel, gate metal or fixed charge, and the layer was put at the interface by hand. The potentials have no explicit long-range electrostatics. PET-MAD's energies favour large dipoles more than r²SCAN's do, so it probably exaggerates differences between layers. The slab's free faces can set its gap. The melt's height is fixed by an assumed volume for each oxide, which the added thickness mostly repeats.", "note": "This is one small glass. Its step scatters from glass to glass by 0.6 to 1.2 V, depending on the layer, so only the mean of many is a prediction. A state's shares are as our DFT code divides it among the atoms, and another division would give other shares.", "caution": "Some of these results are doubtful; see the notes after them.", "zero_of_the_shifts": "The blank only adds HfO₂ to HfO₂, which should shift nothing, yet its vacuum step lies 0.26 ± 0.05 V from that of the stack with no layer, for an unknown cause. So the zero of these shifts is unsure by about that much, and those from the blank were mostly more negative than the measured ones.", "threshold_shift_of_all_cells_V": {"mean": -0.799, "standard_error": 0.088, "cells": 126, "mean_from_the_stack_with_no_layer": -0.53}, "r2SCAN": {"vacuum_step_hafnia_less_silica_eV": -0.825, "slab_gap_eV": 4.123, "highest_filled_state_shares": {"O": 0.95, "Si": 0.02, "Hf": 0.0, "Rb": 0.0, "Sm": 0.02}, "lowest_empty_state_shares": {"O": 0.4, "Si": 0.0, "Hf": 0.59, "Rb": 0.0, "Sm": 0.0}, "threshold_shift_V": -0.952, "largest_force_left_eV_per_angstrom": 0.167, "dopants": {"Rb": {"effective_coordination_number": 7.37, "oxygen_bond_angstrom": 2.978, "share_of_its_oxygens_on_Si": 0.68, "share_of_its_oxygens_on_Hf": 0.42}, "Sm": {"effective_coordination_number": 5.26, "oxygen_bond_angstrom": 2.307, "share_of_its_oxygens_on_Si": 0.46, "share_of_its_oxygens_on_Hf": 0.69}}, "Si_O_Si_bridges": 41, "oxygens_on_one_Si": 14, "O_O_bonds": 0}, "structure_from_the_learned_potentials": {"cell_angstrom": [10.5, 10.5, 30.0], "elements": "O O Si O Si Si Si O O O O Si O O O O O O O Si O Si O Si O Si Si O O Si O Si O O O O O Si O O Si O Si Si O O Si O O O O Si Si O O O Si O Si O O O O O O O O Si O Si Si O O O O O Hf O O Hf Hf Hf O O Hf O O O O O Hf O O Hf Hf Hf Hf O O O O O Hf O Hf O O O Hf O O O O O O O Hf Hf Hf Hf Hf O Hf Hf O O O O O O Hf O O Hf O O O Hf O O Hf O O O Rb O O Sm Sm Rb O O O Sm Sm O Sm O O O O Sm", "tags": "101011100100100101101010100100100100001110111010000001001110011101100010112121111111211222211212121111211221211222221111112121111111211112211111111111111111111111", "positions_angstrom": [[1.405, 3.395, 12.996], [4.858, 1.587, 7.827], [4.922, 6.771, 9.754], [4.294, 5.002, 6.905], [7.657, 5.403, 12.271], [2.076, 4.333, 14.098], [3.706, 1.552, 11.812], [9.667, 4.363, 6.31], [8.791, 8.791, 8.453], [2.172, 0.974, 12.094], [9.619, 6.216, 7.973], [8.195, 3.984, 6.931], [4.322, 5.593, 10.716], [8.882, 0.385, 5.359], [7.023, 5.058, 6.574], [8.248, 4.805, 10.884], [2.601, 3.229, 6.094], [2.81, 3.48, 15.272], [7.9, 2.209, 10.656], [2.325, 1.642, 6.195], [0.58, 4.964, 14.714], [7.65, 1.052, 6.204], [2.057, 7.683, 11.722], [9.894, 7.629, 8.71], [4.901, 8.322, 13.569], [5.708, 5.776, 7.162], [1.197, 8.036, 6.434], [9.338, 6.749, 15.438], [0.794, 8.129, 8.031], [0.125, 5.529, 6.879], [5.472, 7.956, 10.63], [8.999, 10.402, 8.459], [2.305, 1.253, 7.798], [7.566, 6.983, 12.406], [0.942, 1.291, 5.452], [7.701, 0.554, 7.756], [5.988, 5.991, 8.75], [3.509, 1.893, 8.705], [7.319, 10.096, 11.181], [0.365, 9.487, 12.373], [5.07, 4.272, 11.307], [0.524, 9.231, 5.581], [1.381, 0.051, 13.176], [3.825, 2.617, 16.179], [10.417, 6.96, 12.987], [8.339, 3.732, 8.527], [9.905, 5.983, 14.177], [3.242, 3.494, 8.714], [4.696, 9.592, 7.271], [5.389, 7.23, 6.501], [7.774, 2.646, 6.152], [4.857, 0.524, 6.569], [4.173, 8.086, 7.178], [5.973, 3.686, 10.067], [3.883, 7.493, 8.672], [3.593, 0.827, 5.586], [7.594, 3.606, 9.973], [4.733, 0.74, 12.712], [0.49, 7.917, 11.79], [1.544, 5.079, 7.539], [6.196, 0.616, 5.671], [8.76, 4.94, 13.461], [4.047, 3.162, 11.88], [10.218, 7.649, 10.341], [0.556, 6.672, 5.813], [9.432, 0.362, 9.941], [3.719, 1.284, 10.163], [10.387, 0.167, 5.938], [2.803, 8.039, 6.318], [2.924, 4.26, 7.309], [8.404, 0.762, 11.181], [10.269, 0.291, 7.549], [5.038, 2.692, 21.246], [8.392, 0.783, 21.877], [6.01, 4.471, 22.818], [6.803, 0.34, 16.073], [1.735, 6.218, 23.795], [4.939, 6.191, 21.461], [1.975, 9.531, 18.155], [1.234, 6.067, 20.022], [5.025, 5.88, 19.332], [1.558, 0.047, 16.224], [5.437, 2.933, 16.097], [8.37, 7.971, 21.786], [9.42, 0.969, 23.572], [0.352, 1.095, 20.183], [5.874, 1.327, 18.393], [6.008, 0.971, 22.825], [8.206, 2.719, 23.919], [3.065, 7.969, 23.756], [6.898, 6.224, 22.199], [6.178, 4.714, 12.475], [0.165, 4.237, 19.795], [1.735, 9.715, 23.798], [4.004, 8.017, 21.851], [6.899, 2.72, 22.2], [4.704, 2.621, 19.168], [8.204, 6.213, 23.915], [7.103, 6.31, 20.054], [8.544, 2.242, 15.267], [2.446, 6.065, 21.883], [0.537, 0.884, 14.322], [9.422, 4.47, 23.56], [7.933, 2.663, 20.331], [7.33, 2.35, 16.835], [3.061, 0.967, 23.746], [10.484, 2.711, 22.856], [3.368, 2.977, 17.721], [6.898, 9.721, 22.203], [8.396, 4.67, 21.784], [0.982, 1.544, 17.254], [8.204, 9.715, 23.925], [10.483, 6.217, 22.859], [10.482, 9.715, 22.868], [6.008, 7.971, 22.826], [0.695, 4.464, 24.632], [3.919, 4.415, 21.981], [3.922, 0.969, 21.898], [6.532, 9.954, 17.84], [8.607, 4.521, 19.573], [6.466, 8.638, 12.258], [3.835, 7.722, 19.762], [9.42, 7.969, 23.568], [8.446, 7.977, 19.658], [3.063, 4.471, 23.744], [1.762, 6.573, 18.231], [7.28, 9.801, 20.062], [2.481, 9.791, 21.846], [4.639, 6.4, 17.514], [9.053, 1.103, 12.62], [3.349, 7.932, 17.653], [4.94, 9.737, 21.414], [0.695, 0.969, 24.641], [8.875, 0.808, 19.851], [4.851, 9.197, 17.063], [10.303, 9.534, 16.137], [1.019, 7.908, 20.652], [1.734, 2.716, 23.792], [0.694, 7.964, 24.64], [7.71, 8.308, 17.855], [1.298, 9.754, 20.029], [3.4, 4.604, 19.916], [8.336, 0.926, 17.972], [2.6, 2.76, 21.996], [6.352, 5.951, 15.451], [9.846, 9.423, 19.428], [3.23, 1.26, 19.936], [0.085, 7.577, 16.993], [9.965, 2.82, 13.646], [2.29, 9.548, 9.783], [5.969, 4.162, 19.068], [9.685, 6.464, 19.141], [3.519, 1.038, 15.883], [1.513, 2.579, 19.031], [5.047, 10.271, 14.677], [3.066, 5.516, 13.762], [8.762, 0.032, 14.831], [2.437, 9.802, 14.147], [7.134, 9.586, 13.879], [2.195, 7.961, 15.996], [8.309, 3.864, 17.757], [2.912, 7.6, 13.741]]}, "structure_after_r2SCAN": {"cell_angstrom": [10.5, 10.5, 30.0], "elements": "O O Si O Si Si Si O O O O Si O O O O O O O Si O Si O Si O Si Si O O Si O Si O O O O O Si O O Si O Si Si O O Si O O O O Si Si O O O Si O Si O O O O O O O O Si O Si Si O O O O O Hf O O Hf Hf Hf O O Hf O O O O O Hf O O Hf Hf Hf Hf O O O O O Hf O Hf O O O Hf O O O O O O O Hf Hf Hf Hf Hf O Hf Hf O O O O O O Hf O O Hf O O O Hf O O Hf O O O Rb O O Sm Sm Rb O O O Sm Sm O Sm O O O O Sm", "tags": "101011100100100101101010100100100100001110111010000001001110011101100010112121111111211222211212121111211221211222221111112121111111211112211111111111111111111111", "positions_angstrom": [[1.185, 3.445, 12.754], [4.858, 1.587, 7.827], [4.885, 6.726, 9.741], [4.294, 5.002, 6.905], [7.576, 5.672, 12.15], [1.942, 4.316, 13.854], [3.777, 1.484, 11.771], [9.667, 4.363, 6.31], [8.791, 8.791, 8.453], [2.248, 1.036, 12.153], [9.619, 6.216, 7.973], [8.195, 3.984, 6.931], [4.293, 5.488, 10.624], [8.882, 0.385, 5.359], [7.023, 5.058, 6.574], [8.16, 5.098, 10.74], [2.601, 3.229, 6.094], [2.621, 3.458, 15.056], [8.253, 2.515, 10.939], [2.325, 1.642, 6.195], [0.563, 5.108, 14.528], [7.65, 1.052, 6.204], [2.015, 7.641, 11.589], [9.894, 7.629, 8.71], [4.753, 8.307, 13.475], [5.708, 5.776, 7.162], [1.197, 8.036, 6.434], [9.198, 6.778, 15.33], [0.794, 8.129, 8.031], [0.125, 5.529, 6.879], [5.391, 7.92, 10.621], [8.999, 10.402, 8.459], [2.305, 1.253, 7.798], [7.458, 7.238, 12.278], [0.942, 1.291, 5.452], [7.701, 0.554, 7.756], [5.988, 5.991, 8.75], [3.509, 1.893, 8.705], [7.057, 10.384, 11.005], [0.462, 9.576, 12.244], [5.098, 4.247, 11.304], [0.524, 9.231, 5.581], [1.371, 0.116, 13.171], [3.665, 2.745, 16.05], [10.378, 7.154, 12.977], [8.339, 3.732, 8.527], [9.842, 6.084, 14.067], [3.242, 3.494, 8.714], [4.696, 9.592, 7.271], [5.389, 7.23, 6.501], [7.774, 2.646, 6.152], [4.857, 0.524, 6.569], [4.173, 8.086, 7.178], [6.06, 3.59, 10.124], [3.883, 7.493, 8.672], [3.593, 0.827, 5.586], [7.674, 3.728, 10.011], [4.781, 0.509, 12.528], [0.48, 7.993, 11.72], [1.544, 5.079, 7.539], [6.196, 0.616, 5.671], [8.69, 5.139, 13.288], [4.177, 3.068, 11.924], [10.16, 7.679, 10.327], [0.556, 6.672, 5.813], [9.346, 0.442, 9.928], [3.72, 1.264, 10.138], [10.387, 0.167, 5.938], [2.803, 8.039, 6.318], [2.924, 4.26, 7.309], [8.312, 0.844, 11.143], [10.269, 0.291, 7.549], [4.813, 2.792, 21.147], [8.161, 0.884, 21.746], [5.774, 4.584, 22.688], [6.614, 0.442, 16.001], [1.499, 6.33, 23.664], [4.694, 6.294, 21.372], [1.8, 9.617, 18.026], [0.852, 6.23, 20.039], [4.815, 5.969, 19.247], [1.395, 0.275, 16.194], [5.27, 3.038, 15.9], [8.133, 8.1, 21.655], [9.184, 1.082, 23.442], [0.14, 1.228, 20.08], [5.679, 1.485, 18.246], [5.772, 1.084, 22.695], [7.97, 2.832, 23.789], [2.829, 8.082, 23.626], [6.662, 6.336, 22.069], [6.172, 4.856, 12.409], [-0.178, 4.39, 19.776], [1.499, 9.828, 23.668], [3.785, 8.134, 21.728], [6.663, 2.833, 22.07], [4.516, 2.761, 19.061], [7.968, 6.326, 23.785], [6.853, 6.478, 19.93], [8.348, 2.355, 15.091], [2.189, 6.149, 21.746], [0.474, 0.996, 14.231], [9.186, 4.582, 23.429], [7.712, 2.766, 20.223], [7.149, 2.479, 16.652], [2.825, 1.08, 23.615], [10.248, 2.824, 22.726], [3.242, 3.19, 17.573], [6.663, 9.834, 22.073], [8.128, 4.788, 21.662], [0.757, 1.743, 17.186], [7.968, 9.828, 23.795], [10.247, 6.329, 22.729], [10.246, 9.828, 22.738], [5.772, 8.084, 22.696], [0.459, 4.577, 24.502], [3.708, 4.509, 21.871], [3.698, 1.077, 21.776], [6.313, 10.094, 17.767], [8.259, 4.646, 19.442], [6.242, 8.888, 12.168], [3.695, 7.844, 19.658], [9.184, 8.082, 23.438], [8.203, 8.134, 19.526], [2.827, 4.584, 23.614], [1.605, 6.622, 18.313], [7.044, 9.935, 19.918], [2.255, 9.921, 21.714], [4.488, 6.476, 17.42], [8.935, 0.84, 12.618], [3.168, 7.974, 17.584], [4.719, 9.852, 21.284], [0.459, 1.082, 24.511], [8.672, 0.936, 19.723], [4.659, 9.272, 16.99], [10.25, 9.62, 16.077], [0.768, 8.098, 20.577], [1.498, 2.829, 23.662], [0.458, 8.076, 24.51], [7.507, 8.456, 17.703], [1.089, 9.914, 19.891], [3.282, 4.614, 19.806], [8.151, 1.079, 17.844], [2.35, 2.867, 21.859], [6.362, 6.392, 15.374], [9.632, 9.558, 19.3], [3.058, 1.377, 19.8], [-0.066, 7.622, 16.953], [9.66, 2.871, 13.276], [2.335, 9.537, 9.77], [5.856, 4.282, 19.049], [9.425, 6.614, 19.062], [3.344, 1.149, 15.888], [1.323, 2.846, 18.99], [4.831, 10.24, 14.704], [3.045, 5.358, 13.416], [8.633, 0.054, 14.816], [2.35, 9.831, 14.193], [6.985, 9.511, 13.88], [2.056, 7.775, 15.946], [8.091, 3.998, 17.614], [2.768, 7.473, 13.712]]}, "notes_on_the_results": {"known_limit": "Where our DFT code holds a lanthanide's 4f shell in the core, it uses pslibrary's PAW files with an added f projector. That projector was set by agreement with VASP, so a repeat in VASP isn't wholly independent. "}, "run_times": ["melt and quench of 2 cells with the learned potential PET-MAD, 64 runs (162 atoms): 2,104 to 6,999 s each on 4 vCPUs (AMD EPYC, Intel Xeon).", "r²SCAN relaxation in our DFT code, 127 runs (162 atoms): 196 to 1,359 s each on 16 vCPUs (AMD EPYC, Intel Xeon).", "HSE06 single point in our DFT code, 4 runs (162 atoms): 490 to 1,117 s each on 16 vCPUs (AMD EPYC, Intel Xeon)."]}